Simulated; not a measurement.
{"formula": "Na2LiI2Br", "space_group": "Cmc2_1", "property": "refractive index and optical absorption", "method": {"name": "r²SCAN with spin–orbit coupling, by independent particles, with the shift that would give HSE06's gap without the coupling, and without excitons, local fields or phonons", "program": "dft", "known_error": "In our tests it missed 15 measured gaps of compounds of Tl, Pb or Bi by 0.4 eV on average, mostly too low, and eight refractive indices were 4% too high."}, "notes": ["Each transition is smeared by 0.1 eV, which limits how well an onset is placed.", "The onsets rest on HSE06's gap, which is too narrow in such halides, and leave out excitons, which lower a real edge and so take back part of that error. In our tests on five, that gap lay from 1.5 eV under the measured edge of absorption to 0.3 above it.", "The remaining notes are on the crystal's structure and ground state.", "The gap of a halide in r²SCAN+rVV10 is typically 25 to 35% too narrow, by our tests.", "With spin–orbit coupling a gap in r²SCAN+rVV10 is usually too narrow, so it needn't be nearer the real one than the gap without."], "caution": "The crystal's structure or ground state is in some doubt; see the notes after the results.", "structure": {"cell": {"a": 17.701, "b": 6.382, "c": 6.367}, "sites": [["Na", "8b", 0.1615, 0.2487, 0], ["Li", "4a", 0, 0.3358, 0.4136], ["I", "8b", 0.158, 0.2476, 0.502], ["Br", "4a", 0, 0.2801, 0.0187]], "relaxed_in": "r²SCAN+rVV10", "starting_structure": "a calculated one from the Alexandria database"}, "values": {"refractive_index_at_long_wavelengths": 1.8, "electronic_permittivity": 3.25, "refractive_index_at_589_nm": 1.85, "refractive_index_at_589_nm_by_polarisation": {"along a": 1.85, "along b": 1.84, "along c": 1.84}, "birefringence_at_long_wavelengths": 0.011, "birefringence_at_589_nm": 0.011, "abbe_number": 27, "onset_of_direct_absorption_at_1_per_μm_eV": 4.8, "onset_above_band_gap_eV": 0.07, "onset_of_direct_absorption_at_10_per_μm_eV": 5.9, "direct_absorption_at_589_nm_per_μm": 0, "efficiency_of_an_ideal_solar_cell_0.5_μm_thick_by_direct_absorption_percent": 0.0}, "ground_state": {"method": "r²SCAN+rVV10", "program": "dft", "energy_above_hull_meV_per_atom": 32, "magnetic_order": "none"}, "notes_on_the_results": {"notes": ["Every transition is moved up by 0.29 eV, which without the coupling would make the least direct gap 5.05 eV, as in HSE06. The coupling narrows r²SCAN's least direct gap by 0.31 eV, to 4.45 eV, which the shift makes 4.74 eV. It narrows r²SCAN's band gap by 0.31 eV, and the same change turns the 5.05 eV in HSE06 into 4.74 eV.", "Some polarisation reaches 1 per μm at 4.78 eV, and at 4.87 eV all of them do, a spread of 0.09 eV. By axis, it is first reached at 4.87 eV along a, 4.78 eV along b and 4.78 eV along c.", "Up to 12 eV, the mean ε₂, smoothed by 0.1 eV, has a peak of 7.2 at 7.4 eV.", "Without the coupling, by the same functional and shift, absorption would reach 1 per μm at 5.07 eV, which is 0.02 eV above its band gap of 5.05 eV; the spread between polarisations would be 0.13 eV; the index at 589 nm would be 1.84; the Abbe number would be 27.9; a film's efficiency would be 0.0%.", "The remaining notes are on the crystal's structure and ground state.", "The crystal's relaxation moved far from the starting structure."]}, "run_times": {"this_property": ["r²SCAN single point, 2 runs (12 atoms): 17 s (36 k-points) and 34 s (120 k-points) on 4 vCPUs (Intel Xeon).", "r²SCAN single point with band energies (12 atoms, 36 k-points, bands at 51 k-points): 9 s on 16 vCPUs (Intel Xeon).", "r²SCAN single point with band energies (12 atoms, 36 k-points, bands at 4 k-points): 16 s on 4 vCPUs (Intel Xeon).", "HSE06 single point with band energies (12 atoms, 3×3×3 k-mesh, bands at 5 k-points): 68 s on 16 vCPUs (Intel Xeon).", "r²SCAN+SOC single point with band energies (12 atoms, 36 k-points, with a search for the band edges over many further k-points): 19 s on 16 vCPUs (Intel Xeon).", "r²SCAN+SOC single point with independent-particle optics (12 atoms, 75 k-points, 2,025-point k-mesh for the optics, 252 bands): 12 min on 16 vCPUs (Intel Xeon).", "r²SCAN single point with independent-particle optics (12 atoms, 75 k-points, 2,025-point k-mesh for the optics, 126 bands): 2.4 min on 16 vCPUs (Intel Xeon).", "r²SCAN single point with independent-particle optics (12 atoms, 75 k-points, 126 bands, k·p interpolation between the k-points): 1.9 min on 4 vCPUs (Intel Xeon).", "Together these used 4.4 vCPU-hours."]}}